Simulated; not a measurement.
{"formula": "CrNb4S8", "space_group": "P6_3/mmc", "property": "dilute substitutional solute", "of": {"solute": "Si"}, "method": {"name": "r²SCAN supercell, relaxed in a fixed cell and corrected for its strain", "program": "dft", "known_error": "In pure non-magnetic metals, plain r²SCAN missed 22 measured heats of solution by 0.13 eV on average and up to 0.5, 32 changes of volume by 0.6 Å³ and up to 3.8, with transition metals' the worst, and 18 bindings with a vacancy by 0.07 eV and up to 0.2, and all three heats at saturation were 0.3 to 0.7 eV too high; no compound was checked; no magnet was checked in this functional."}, "notes": ["One atom of Si took the place of one of Cr or Nb or S in an antiferromagnetic supercell of 104 atoms that repeats every 13.4 Å, and the atoms were relaxed in the fixed cell. Each of seven unlike sites was calculated.", "An element's sites are numbered in the order in which the structure lists them.", "The remaining notes are on the crystal's structure and ground state.", "Without a U, r²SCAN can turn an insulating sulfide or selenide with moments into a metal, as r²SCAN did GaV₄S₈ in our tests, though most such metals had no gap in HSE06 either.", "r²SCAN can give a metal moments that are too large, or that the real one lacks, and can choose the wrong order."], "values": {"replaces": "Cr", "heat_of_solution_from_its_element_eV": -0.15, "chemical_potential_of_the_replaced_atom_for_that_heat_from_its_element_eV": -2.48, "heat_of_solution_at_saturation_eV": 0.99, "change_of_volume_Å3_per_solute_atom": -1.0}, "structure": {"cell": {"a": 6.682, "c": 12.106}, "sites": [["Cr", "2a", 0, 0, 0], ["Nb", "2b", 0, 0, 0.25], ["Nb", "6h", 0.4937, 0.9874, 0.25], ["S", "4f", "1/3", "2/3", 0.1185], ["S", "12k", 0.1661, 0.3322, 0.6212]], "relaxed_in": "r²SCAN", "starting_structure": "a calculated one from the Materials Project"}, "ground_state": {"method": "r²SCAN", "program": "dft", "energy_above_hull_meV_per_atom": 0, "magnetic_order": "antiferromagnetic"}, "notes_on_the_results": {"notes": ["Its heat of solution on Cr is −0.15 eV, counted from Si (space group Fd-3m), so dissolving it gives off heat. That is for the growth of the host that favours the solute most, with a chemical potential, counted from the element at 0 K, of −2.48 eV for Cr, in equilibrium with solid NbS₂ from the Materials Project. The heat would be 0.72 eV on Nb2, 0.72 eV on Nb2, 1.09 eV on Nb1, 2.43 eV on S2, 2.46 eV on S2 and 2.74 eV on S1, in the growth that favours each. So those differences needn't be site preferences. The Si prefers the site of Cr to that of Nb2 by 0.81 eV where the host is grown poorest in Cr, the site of Cr to that of Nb2 by 0.79 eV where it is poorest in Nb, and the site of Cr to that of Nb2 by 1.53 eV where it is poorest in S. At saturation the heat on Cr is 0.99 eV, with chemical potentials, counted from the elements at 0 K, of −0.20 eV for Si and −1.55 eV for Cr, in equilibrium with solid Nb₂S₃ from our own calculations and solid SiS₂ from the Materials Project. That heat depends on how stable solid Nb₂S₃ really is, for which only a predicted structure was used. The higher the heat at saturation, the less dissolves.", "With the Si on Cr, relaxing moves the nearest atoms: 6 S by 0.02 Å inwards. The Si stays on the site, and as nearest neighbours has 6 S at 2.40 Å. By the cell's stress and the host's bulk modulus, each atom of Si would shrink the crystal by 1.0 Å³, or 6% of a mean atom's volume. The Si itself has next to no moment. The cell has a net moment of 2.61 μB.", "On Nb2 the Si would change the volume by +5.1 Å³, ends 0.88 Å off the site, has next to no moment, and has 4 S at 2.20 to 2.28 Å and 1 Nb at 2.60 Å. On Nb2 it would change the volume by +5.1 Å³, ends 0.88 Å off the site, has next to no moment, and has 4 S at 2.20 to 2.27 Å and 1 Nb at 2.60 Å. On Nb1 it would change the volume by +1.2 Å³, has next to no moment, and has 6 S at 2.35 Å. On S2 it would change the volume by +0.6 Å³, has a moment of 0.21 μB, and has 1 Cr at 2.42 Å and 3 Nb at 2.58 to 2.61 Å.", "No site between the atoms was calculated. Each cell was relaxed again after the Si had been pushed 0.3 Å off its place, so that no symmetry could hold it. That lowered the cell's energy by 0.56 eV for the lone Si on Nb2, and the results above are for that form. A lower form may still have been missed. Zero-point motion and the entropy of vibrations are left out."]}, "run_times": {"this_property": ["Choice of a supercell: 2 s on 16 vCPUs (AMD EPYC).", "r²SCAN single point, 9 runs (spin-polarised): from 79 s (52 atoms, 192 k-points) to 12 min (104 atoms, 96 k-points) on 16 vCPUs (AMD EPYC), summing to 60 min.", "r²SCAN single point, 3 runs (104 atoms, 96 k-points, spin-polarised): 7.5 to 13 min each on 32 vCPUs (Intel Xeon), summing to 30 min.", "r²SCAN relaxation in a fixed cell, 23 runs (104 atoms, 2×2×2 k-mesh, spin-polarised): from 55 s (4 steps) to 3.9 min (8 steps) on 16 vCPUs (AMD EPYC), summing to 52 min.", "Together these used 46 vCPU-hours.", "Its runs, timed or not, include those on the perfect crystal, but not any shared ones behind its elements' energies and its competing phases."]}}